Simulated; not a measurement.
{"formula": "Y2Mn4Al3C3", "space_group": "C2/c", "property": "magnetic ground state among collinear orders", "method": {"name": "r²SCAN", "program": "dft", "known_error": "On metals of V to Ni other than oxides and halides in our tests, it told rightly whether a magnet has a net moment or is an antiferromagnet in 82 of 96, made strong magnets' net moments 14% too large on average, and gave moments to 13 of 22 that have no magnetic order. Its competing phases and elements may have used any of our builds. Put on one zero, their energies agreed within 0.13 meV per atom in nine of ten, but about one magnetic run in fifty ended in another state."}, "notes": ["The moments are spins alone, and a site's is that within a sphere whose radius is about 0.4 of its atom's shortest bond.", "A label such as Mn1 counts that element's sites, in the structure's order.", "Plain r²SCAN's moments in the antiferromagnetic metals that we tested were about right where the measured ones are large, but 1 to 2 μB too high where those are about 2 μB or less. Plain r²SCAN also gives moments, small or large, to many metals that have no magnetic order."], "caution": "Some of these results are doubtful; see the notes after them.", "values": {"magnetic_order": "antiferromagnetic", "kind_of_order_is_decided_in_this_method": true, "net_moment_μB_per_formula_unit": 0.0, "site_moments_μB": {"Mn1": [2.44, -2.44], "Mn2": [2.44, -2.44]}, "list_of_orders": [{"order": "the ground state's order (spins opposed in none of the Mn1–Mn2 pairs at 2.67 Å and all of the Mn2–Mn2 pairs at 2.72 Å)", "energy_meV_per_magnetic_atom": -19.2}, {"order": "spins opposed in half of the Mn1–Mn2 pairs at 2.67 Å and none of the Mn2–Mn2 pairs at 2.72 Å", "energy_meV_per_magnetic_atom": -5.3}, {"order": "spins opposed in half of the Mn1–Mn2 pairs at 2.67 Å and all of the Mn2–Mn2 pairs at 2.72 Å", "energy_meV_per_magnetic_atom": -2.5}, {"order": "parallel spins", "energy_meV_per_magnetic_atom": 0}, {"order": "spins opposed in all of the Mn1–Mn2 pairs at 2.67 Å and all of the Mn2–Mn2 pairs at 2.72 Å", "energy_meV_per_magnetic_atom": 14.4}]}, "structure": {"cell": {"a": 9.346, "b": 5.361, "c": 13.644, "beta": 102.97}, "sites": [["Y", "8f", 0.0406, 0.0795, 0.8828], ["Mn", "8f", 0.1093, 0.4067, 0.0743], ["Mn", "8f", 0.2305, 0.4238, 0.4261], ["Al", "4e", 0, 0.4237, 0.25], ["Al", "8f", 0.2478, 0.165, 0.25], ["C", "4c", 0.25, 0.25, 0], ["C", "8f", 0.0924, 0.2777, 0.4996]], "relaxed_in": "r²SCAN", "starting_structure": "a calculated one from the Open Quantum Materials Database"}, "ground_state": {"method": "r²SCAN", "program": "dft", "energy_above_hull_meV_per_atom": 17}, "notes_on_the_results": {"notes": ["By their coarse meshes of k-points, the list's energies can be several meV off.", "Spins are parallel out to 2.69 Å, and opposed in all of the Mn2–Mn2 pairs at 2.71 Å and in all of the Mn1–Mn1 pairs at 2.72 Å.", "This is the lowest state found from 58 collinear starts. The list's distances and energies, per Mn, are from rougher runs with fewer k-points, on the structure relaxed from parallel spins. With the two compared states relaxed and with the full k-points, this state lies 25 meV per Mn below parallel spins. The list leaves out further states, from +1.2 up."]}}